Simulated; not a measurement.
{"material": "Zn₀.₅₆₂₅Cd₀.₀₆₂₅Mg₀.₃₇₅S₀.₁₂₅Te₀.₈₇₅/In₀.₁₂₅Al₀.₆₈₇₅Ga₀.₁₈₇₅Sb on GaSb(110)", "family": "junctions between semiconductors of different families", "design": {"substrate": "GaSb", "face": "110", "first": "Zn0.5625Cd0.0625Mg0.375S0.125Te0.875", "second": "In0.125Al0.6875Ga0.1875Sb"}, "junction": "Zn₀.₅₆₂₅Cd₀.₀₆₂₅Mg₀.₃₇₅S₀.₁₂₅Te₀.₈₇₅/In₀.₁₂₅Al₀.₆₈₇₅Ga₀.₁₈₇₅Sb on GaSb(110)", "substrate": "GaSb", "face": "110", "method": "VASP. Each layer is strained to the substrate's lattice and relaxed in r²SCAN+rVV10. Its band edges are HSE06's, plus the shift that spin–orbit coupling gives the valence edge in r²SCAN. A superlattice of the two, relaxed in r²SCAN, lines them up. An alloy's conduction edge is the centre of its lowest unfolded valley. Its valence edge comes from the centre of its cell's three top levels, split again by the standard three-band formula, with its parents' calculated splitting under this strain and the cell's own strength of spin–orbit coupling.", "check_against_measurements": {"summary": "Against 14 measured junctions between families, the barrier for holes missed by 0.38 eV on average and by up to 0.75. Ten have germanium or its tin alloy as one side, six of them from one laboratory, and all ten steps came out too large in size. Only two join a III–V to a II–VI, and both came out about 0.2 eV too small. The other two, with silicon and copper chloride, came out 0.6 eV too small, and silicon-rich layers were left out of these rules after that was seen. Ten were measured on (001), where the offset depends on the interface's make-up, and all were calculated on (110). Barriers for electrons missed by 0.34 on average, their changes were no better than predicting none, and the gaps weren't scored.", "properties": {"barrier for holes": {"bar": "missed, with values 0.38 eV off on average against a bar of 0.34, though its error in a change is 0.17 where predicting no change has 0.49", "least_change_taken_as_resolved": "0.65 eV"}}, "failed": {"barrier for electrons": "an error in a change of 0.34 eV, against a bar of 0.17 and 0.33 for predicting no change"}}, "limits": "The atoms are at rest and the interfaces abrupt. Each layer is taken as coherent and uniform, whether or not it could be grown so. This method's gaps are mostly too small, by up to about 0.3 eV in cubic III–V compounds, 0.5 in cubic II–VI ones and 0.9 in ZnO, so it can close a narrow gap that is really open. Real interfaces between families mix and dope each other, which is left out. Against the centre of the top levels in cells of 256 atoms, in r²SCAN without spin–orbit coupling, an alloy's valence edge was mostly within 0.04 eV, but up to 0.12 too low in alloys of very unlike anions, whose highest, partly localised level lay up to 0.18 above it. The small cell also mixes the valleys, so the conduction edge can lie 0.3 eV above the cell's lowest level, and is then uncertain by about 0.1.", "definition": "A barrier is the step in energy that a carrier meets in passing from the first layer into the second, as the mean of the superlattice's two interfaces. For electrons it is the second layer's conduction edge less the first's, and for holes the first layer's valence edge less the second's.", "barriers_eV": {"HSE06": {"electrons": 0.083, "holes": -1.038}, "HSE06 with spin–orbit coupling": {"electrons": 0.083, "holes": -0.999}}, "alignment_as_calculated": "of type II, with electrons in the first layer and holes in the second, whose edges lie 1.13 eV apart, though its smaller barrier is near enough to zero for the method's error to change the type", "first_layer": {"material": "Zn0.5625Cd0.0625Mg0.375S0.125Te0.875", "cell": "one special quasirandom structure of 32 atoms", "unstrained_a_by_Vegards_law_A": 6.158, "mean_strain_in_plane_percent": -0.8, "strain_along_growth_axis_percent": 0.68, "mean_tensile_stress_in_plane_GPa": -0.5, "mean_bond_lengths_A": {"Cd–Te": 2.778, "Mg–S": 2.534, "Mg–Te": 2.757, "Zn–S": 2.409, "Zn–Te": 2.64}, "band_gap_eV": {"HSE06": 2.358, "HSE06 with spin–orbit coupling": 2.128}, "HSE06_valleys_above_conduction_edge_eV": {"Γ": [0.0], "X": [0.73, 0.74, 0.7], "L": [0.75, 0.73, 0.75, 0.74], "Δ": [0.83, 0.85, 0.78]}, "splitting_of_top_two_valence_bands_from_its_parents_under_this_strain_eV": 0.058, "small_cells_own_highest_level_above_the_valence_edge_eV": -0.017, "structure_before_relaxing": {"cell_A": [[8.639, 0.0, 0.0], [0.0, 12.218, 0.0], [0.0, 0.0, 8.751]], "symbols": ["Zn", "S", "Zn", "Te", "Mg", "S", "Zn", "Te", "Zn", "Te", "Zn", "Te", "Cd", "Te", "Mg", "Te", "Zn", "Te", "Zn", "Te", "Mg", "Te", "Mg", "Te", "Zn", "Te", "Mg", "Te", "Zn", "Te", "Mg", "Te"], "positions_A": [[0.0, 0.0, 1.094], [0.0, 1.527, 3.281], [2.16, 3.054, 3.281], [2.16, 4.582, 1.094], [0.0, 0.0, 5.469], [0.0, 1.527, 7.657], [2.16, 3.054, 7.657], [2.16, 4.582, 5.469], [0.0, 6.109, 1.094], [0.0, 7.636, 3.281], [2.16, 9.164, 3.281], [2.16, 10.691, 1.094], [0.0, 6.109, 5.469], [0.0, 7.636, 7.657], [2.16, 9.164, 7.657], [2.16, 10.691, 5.469], [4.32, 0.0, 1.094], [4.32, 1.527, 3.281], [6.48, 3.054, 3.281], [6.48, 4.582, 1.094], [4.32, 0.0, 5.469], [4.32, 1.527, 7.657], [6.48, 3.054, 7.657], [6.48, 4.582, 5.469], [4.32, 6.109, 1.094], [4.32, 7.636, 3.281], [6.48, 9.164, 3.281], [6.48, 10.691, 1.094], [4.32, 6.109, 5.469], [4.32, 7.636, 7.657], [6.48, 9.164, 7.657], [6.48, 10.691, 5.469]]}, "structure_after_relaxing": {"cell_A": [[8.639, 0.0, 0.0], [0.0, 12.218, 0.0], [0.0, 0.0, 8.768]], "symbols": ["Zn", "S", "Zn", "Te", "Mg", "S", "Zn", "Te", "Zn", "Te", "Zn", "Te", "Cd", "Te", "Mg", "Te", "Zn", "Te", "Zn", "Te", "Mg", "Te", "Mg", "Te", "Zn", "Te", "Mg", "Te", "Zn", "Te", "Mg", "Te"], "positions_A": [[0.048, 0.299, 1.127], [0.008, 1.609, 3.187], [1.99, 2.939, 3.229], [2.1, 4.486, 1.102], [0.063, 0.417, 5.453], [0.095, 1.524, 7.769], [1.993, 2.935, 7.735], [2.16, 4.334, 5.479], [0.021, 6.059, 1.136], [0.048, 7.671, 3.179], [2.16, 9.201, 3.237], [2.12, 10.831, 1.157], [-0.004, 6.084, 5.453], [-0.001, 7.577, 7.791], [2.188, 9.195, 7.676], [2.086, 10.716, 5.383], [4.289, 0.07, 1.122], [4.319, 1.624, 3.203], [6.654, 2.938, 3.228], [6.518, 4.564, 1.178], [4.316, 0.06, 5.453], [4.238, 1.557, 7.753], [6.682, 2.901, 7.754], [6.432, 4.385, 5.418], [4.283, 5.989, 1.127], [4.234, 7.538, 3.29], [6.447, 9.243, 3.263], [6.535, 10.949, 1.097], [4.279, 5.926, 5.434], [4.318, 7.42, 7.653], [6.452, 9.198, 7.725], [6.603, 10.816, 5.505]]}}, "second_layer": {"material": "In0.125Al0.6875Ga0.1875Sb", "cell": "one special quasirandom structure of 32 atoms", "unstrained_a_by_Vegards_law_A": 6.199, "mean_strain_in_plane_percent": -1.45, "strain_along_growth_axis_percent": 0.97, "mean_tensile_stress_in_plane_GPa": -1.7, "mean_bond_lengths_A": {"Al–Sb": 2.655, "Ga–Sb": 2.646, "In–Sb": 2.771}, "band_gap_eV": {"HSE06": 1.402, "HSE06 with spin–orbit coupling": 1.211}, "HSE06_valleys_above_conduction_edge_eV": {"Δ": [0.15, 0.14, 0.0], "X": [0.21, 0.19, 0.0], "L": [0.25, 0.25, 0.01, 0.03], "Γ": [0.27]}, "splitting_of_top_two_valence_bands_from_its_parents_under_this_strain_eV": 0.116, "small_cells_own_highest_level_above_the_valence_edge_eV": -0.001, "structure_before_relaxing": {"cell_A": [[8.639, 0.0, 0.0], [0.0, 12.218, 0.0], [0.0, 0.0, 8.844]], "symbols": ["Al", "Sb", "In", "Sb", "Al", "Sb", "Al", "Sb", "Al", "Sb", "Al", "Sb", "Al", "Sb", "Al", "Sb", "Al", "Sb", "Ga", "Sb", "In", "Sb", "Al", "Sb", "Al", "Sb", "Ga", "Sb", "Ga", "Sb", "Al", "Sb"], "positions_A": [[0.0, 0.0, 1.106], [0.0, 1.527, 3.316], [2.16, 3.054, 3.316], [2.16, 4.582, 1.106], [0.0, 0.0, 5.527], [0.0, 1.527, 7.738], [2.16, 3.054, 7.738], [2.16, 4.582, 5.527], [0.0, 6.109, 1.106], [0.0, 7.636, 3.316], [2.16, 9.164, 3.316], [2.16, 10.691, 1.106], [0.0, 6.109, 5.527], [0.0, 7.636, 7.738], [2.16, 9.164, 7.738], [2.16, 10.691, 5.527], [4.32, 0.0, 1.106], [4.32, 1.527, 3.316], [6.48, 3.054, 3.316], [6.48, 4.582, 1.106], [4.32, 0.0, 5.527], [4.32, 1.527, 7.738], [6.48, 3.054, 7.738], [6.48, 4.582, 5.527], [4.32, 6.109, 1.106], [4.32, 7.636, 3.316], [6.48, 9.164, 3.316], [6.48, 10.691, 1.106], [4.32, 6.109, 5.527], [4.32, 7.636, 7.738], [6.48, 9.164, 7.738], [6.48, 10.691, 5.527]]}, "structure_after_relaxing": {"cell_A": [[8.639, 0.0, 0.0], [0.0, 12.218, 0.0], [0.0, 0.0, 8.852]], "symbols": ["Al", "Sb", "In", "Sb", "Al", "Sb", "Al", "Sb", "Al", "Sb", "Al", "Sb", "Al", "Sb", "Al", "Sb", "Al", "Sb", "Ga", "Sb", "In", "Sb", "Al", "Sb", "Al", "Sb", "Ga", "Sb", "Ga", "Sb", "Al", "Sb"], "positions_A": [[-0.017, -0.01, 1.096], [-0.087, 1.453, 3.32], [2.143, 3.099, 3.309], [2.153, 4.669, 1.022], [-0.019, -0.006, 5.542], [-0.005, 1.513, 7.743], [2.143, 3.086, 7.756], [2.167, 4.653, 5.614], [-0.02, 6.143, 1.099], [-0.002, 7.61, 3.31], [2.152, 9.157, 3.31], [2.16, 10.678, 1.11], [-0.02, 6.14, 5.54], [-0.013, 7.621, 7.754], [2.149, 9.154, 7.758], [2.077, 10.611, 5.533], [4.337, -0.016, 1.096], [4.407, 1.525, 3.235], [6.496, 3.089, 3.307], [6.492, 4.582, 1.114], [4.334, 0.0, 5.547], [4.319, 1.586, 7.835], [6.491, 3.087, 7.755], [6.473, 4.568, 5.522], [4.344, 6.143, 1.1], [4.327, 7.624, 3.331], [6.492, 9.142, 3.306], [6.48, 10.645, 1.105], [4.342, 6.138, 5.541], [4.332, 7.635, 7.737], [6.488, 9.153, 7.754], [6.558, 10.58, 5.528]]}}, "superlattice_before_relaxing": {"cell_A": [[8.639, 0.0, 0.0], [0.0, 12.218, 0.0], [0.0, 0.0, 35.24]], "symbols": ["Zn", "S", "Zn", "Te", "Mg", "S", "Zn", "Te", "Zn", "Te", "Zn", "Te", "Cd", "Te", "Mg", "Te", "Zn", "Te", "Zn", "Te", "Mg", "Te", "Mg", "Te", "Zn", "Te", "Mg", "Te", "Zn", "Te", "Mg", "Te", "Zn", "S", "Zn", "Te", "Mg", "S", "Zn", "Te", "Zn", "Te", "Zn", "Te", "Cd", "Te", "Mg", "Te", "Zn", "Te", "Zn", "Te", "Mg", "Te", "Mg", "Te", "Zn", "Te", "Mg", "Te", "Zn", "Te", "Mg", "Te", "Al", "Sb", "In", "Sb", "Al", "Sb", "Al", "Sb", "Al", "Sb", "Al", "Sb", "Al", "Sb", "Al", "Sb", "Al", "Sb", "Ga", "Sb", "In", "Sb", "Al", "Sb", "Al", "Sb", "Ga", "Sb", "Ga", "Sb", "Al", "Sb", "Al", "Sb", "In", "Sb", "Al", "Sb", "Al", "Sb", "Al", "Sb", "Al", "Sb", "Al", "Sb", "Al", "Sb", "Al", "Sb", "Ga", "Sb", "In", "Sb", "Al", "Sb", "Al", "Sb", "Ga", "Sb", "Ga", "Sb", "Al", "Sb"], "positions_A": [[0.048, 0.299, 1.127], [0.008, 1.609, 3.187], [1.99, 2.939, 3.229], [2.1, 4.486, 1.102], [0.063, 0.417, 5.453], [0.095, 1.524, 7.769], [1.993, 2.935, 7.735], [2.16, 4.334, 5.479], [0.021, 6.059, 1.136], [0.048, 7.671, 3.179], [2.16, 9.201, 3.237], [2.12, 10.831, 1.157], [8.636, 6.084, 5.453], [8.638, 7.577, 7.791], [2.188, 9.195, 7.676], [2.086, 10.716, 5.383], [4.289, 0.07, 1.122], [4.319, 1.624, 3.203], [6.654, 2.938, 3.228], [6.518, 4.564, 1.178], [4.316, 0.06, 5.453], [4.238, 1.557, 7.753], [6.682, 2.901, 7.754], [6.432, 4.385, 5.418], [4.283, 5.989, 1.127], [4.234, 7.538, 3.29], [6.447, 9.243, 3.263], [6.535, 10.949, 1.097], [4.279, 5.926, 5.434], [4.318, 7.42, 7.653], [6.452, 9.198, 7.725], [6.603, 10.816, 5.505], [0.048, 0.299, 9.895], [0.008, 1.609, 11.955], [1.99, 2.939, 11.997], [2.1, 4.486, 9.87], [0.063, 0.417, 14.221], [0.095, 1.524, 16.538], [1.993, 2.935, 16.504], [2.16, 4.334, 14.247], [0.021, 6.059, 9.904], [0.048, 7.671, 11.947], [2.16, 9.201, 12.005], [2.12, 10.831, 9.925], [8.636, 6.084, 14.221], [8.638, 7.577, 16.56], [2.188, 9.195, 16.444], [2.086, 10.716, 14.152], [4.289, 0.07, 9.89], [4.319, 1.624, 11.971], [6.654, 2.938, 11.996], [6.518, 4.564, 9.947], [4.316, 0.06, 14.221], [4.238, 1.557, 16.522], [6.682, 2.901, 16.523], [6.432, 4.385, 14.186], [4.283, 5.989, 9.895], [4.234, 7.538, 12.058], [6.447, 9.243, 12.031], [6.535, 10.949, 9.865], [4.279, 5.926, 14.203], [4.318, 7.42, 16.422], [6.452, 9.198, 16.494], [6.603, 10.816, 14.273], [8.623, 12.208, 18.633], [8.552, 1.453, 20.857], [2.143, 3.099, 20.846], [2.153, 4.669, 18.559], [8.62, 12.212, 23.078], [8.634, 1.513, 25.28], [2.143, 3.086, 25.293], [2.167, 4.653, 23.15], [8.62, 6.143, 18.636], [8.638, 7.61, 20.847], [2.152, 9.157, 20.847], [2.16, 10.678, 18.646], [8.619, 6.14, 23.076], [8.626, 7.621, 25.291], [2.149, 9.154, 25.294], [2.077, 10.611, 23.069], [4.337, 12.202, 18.633], [4.407, 1.525, 20.772], [6.496, 3.089, 20.844], [6.492, 4.582, 18.651], [4.334, 0.0, 23.084], [4.319, 1.586, 25.371], [6.491, 3.087, 25.292], [6.473, 4.568, 23.059], [4.344, 6.143, 18.637], [4.327, 7.624, 20.867], [6.492, 9.142, 20.842], [6.48, 10.645, 18.642], [4.342, 6.138, 23.078], [4.332, 7.635, 25.274], [6.488, 9.153, 25.291], [6.558, 10.58, 23.065], [8.623, 12.208, 27.485], [8.552, 1.453, 29.709], [2.143, 3.099, 29.698], [2.153, 4.669, 27.41], [8.62, 12.212, 31.93], [8.634, 1.513, 34.132], [2.143, 3.086, 34.145], [2.167, 4.653, 32.002], [8.62, 6.143, 27.488], [8.638, 7.61, 29.699], [2.152, 9.157, 29.699], [2.16, 10.678, 27.498], [8.619, 6.14, 31.928], [8.626, 7.621, 34.142], [2.149, 9.154, 34.146], [2.077, 10.611, 31.921], [4.337, 12.202, 27.485], [4.407, 1.525, 29.624], [6.496, 3.089, 29.696], [6.492, 4.582, 27.503], [4.334, 0.0, 31.936], [4.319, 1.586, 34.223], [6.491, 3.087, 34.144], [6.473, 4.568, 31.91], [4.344, 6.143, 27.489], [4.327, 7.624, 29.719], [6.492, 9.142, 29.694], [6.48, 10.645, 27.494], [4.342, 6.138, 31.93], [4.332, 7.635, 34.126], [6.488, 9.153, 34.143], [6.558, 10.58, 31.917]]}, "superlattice_after_relaxing": {"cell_A": [[8.639, 0.0, 0.0], [0.0, 12.218, 0.0], [0.0, 0.0, 35.24]], "symbols": ["Zn", "S", "Zn", "Te", "Mg", "S", "Zn", "Te", "Zn", "Te", "Zn", "Te", "Cd", "Te", "Mg", "Te", "Zn", "Te", "Zn", "Te", "Mg", "Te", "Mg", "Te", "Zn", "Te", "Mg", "Te", "Zn", "Te", "Mg", "Te", "Zn", "S", "Zn", "Te", "Mg", "S", "Zn", "Te", "Zn", "Te", "Zn", "Te", "Cd", "Te", "Mg", "Te", "Zn", "Te", "Zn", "Te", "Mg", "Te", "Mg", "Te", "Zn", "Te", "Mg", "Te", "Zn", "Te", "Mg", "Te", "Al", "Sb", "In", "Sb", "Al", "Sb", "Al", "Sb", "Al", "Sb", "Al", "Sb", "Al", "Sb", "Al", "Sb", "Al", "Sb", "Ga", "Sb", "In", "Sb", "Al", "Sb", "Al", "Sb", "Ga", "Sb", "Ga", "Sb", "Al", "Sb", "Al", "Sb", "In", "Sb", "Al", "Sb", "Al", "Sb", "Al", "Sb", "Al", "Sb", "Al", "Sb", "Al", "Sb", "Al", "Sb", "Ga", "Sb", "In", "Sb", "Al", "Sb", "Al", "Sb", "Ga", "Sb", "Ga", "Sb", "Al", "Sb"], "positions_A": [[0.027, 0.189, 1.187], [0.004, 1.498, 3.234], [1.993, 2.824, 3.208], [2.126, 4.512, 1.154], [0.064, 0.306, 5.469], [0.085, 1.424, 7.758], [1.988, 2.834, 7.716], [2.158, 4.227, 5.461], [0.016, 6.09, 0.974], [0.033, 7.573, 3.141], [2.165, 9.072, 3.2], [2.141, 10.707, 1.104], [8.637, 5.99, 5.424], [8.632, 7.489, 7.766], [2.187, 9.1, 7.643], [2.081, 10.614, 5.341], [4.293, 0.038, 0.982], [4.318, 1.496, 3.157], [6.648, 2.828, 3.148], [6.509, 4.538, 1.11], [4.298, -0.032, 5.433], [4.237, 1.455, 7.737], [6.678, 2.801, 7.704], [6.436, 4.276, 5.356], [4.299, 6.072, 1.059], [4.237, 7.436, 3.341], [6.422, 9.121, 3.243], [6.501, 10.792, 1.039], [4.281, 5.809, 5.445], [4.32, 7.331, 7.644], [6.447, 9.115, 7.665], [6.589, 10.733, 5.452], [0.041, 0.19, 9.876], [0.009, 1.5, 11.926], [1.988, 2.836, 11.958], [2.099, 4.397, 9.844], [0.077, 0.31, 14.175], [0.097, 1.403, 16.52], [1.991, 2.917, 16.596], [2.161, 4.184, 14.228], [0.016, 5.976, 9.891], [0.04, 7.565, 11.963], [2.158, 9.094, 11.981], [2.121, 10.723, 9.898], [8.653, 5.952, 14.233], [8.628, 7.558, 16.528], [2.213, 9.165, 16.468], [2.089, 10.618, 14.129], [4.292, -0.035, 9.877], [4.318, 1.519, 11.96], [6.656, 2.833, 11.966], [6.523, 4.457, 9.91], [4.296, -0.021, 14.228], [4.247, 1.47, 16.561], [6.696, 2.834, 16.578], [6.447, 4.249, 14.183], [4.291, 5.892, 9.874], [4.235, 7.425, 12.046], [6.434, 9.139, 12.008], [6.533, 10.829, 9.832], [4.279, 5.764, 14.154], [4.326, 7.374, 16.304], [6.423, 9.165, 16.437], [6.593, 10.761, 14.216], [8.645, 12.337, 18.545], [8.549, 1.555, 20.815], [2.127, 3.212, 20.887], [2.115, 4.656, 18.52], [8.621, 12.299, 23.048], [8.636, 1.61, 25.265], [2.145, 3.187, 25.315], [2.17, 4.772, 23.183], [8.612, 6.144, 18.765], [8.646, 7.715, 20.89], [2.142, 9.279, 20.881], [2.153, 10.791, 18.702], [8.622, 6.254, 23.12], [8.63, 7.732, 25.328], [2.153, 9.258, 25.34], [2.08, 10.703, 23.115], [4.338, 12.244, 18.778], [4.409, 1.666, 20.826], [6.51, 3.21, 20.928], [6.501, 4.598, 18.698], [4.334, 0.094, 23.101], [4.321, 1.688, 25.384], [6.494, 3.186, 25.329], [6.477, 4.691, 23.122], [4.328, 6.092, 18.671], [4.322, 7.731, 20.817], [6.506, 9.262, 20.853], [6.503, 10.763, 18.665], [4.344, 6.263, 23.066], [4.333, 7.738, 25.289], [6.49, 9.257, 25.327], [6.556, 10.668, 23.095], [8.626, 12.326, 27.497], [8.553, 1.541, 29.753], [2.143, 3.195, 29.755], [2.152, 4.752, 27.449], [8.618, 12.293, 31.987], [8.644, 1.581, 34.198], [2.14, 3.138, 34.118], [2.171, 4.787, 32.045], [8.625, 6.234, 27.504], [8.64, 7.717, 29.697], [2.154, 9.259, 29.72], [2.161, 10.792, 27.531], [8.617, 6.262, 31.924], [8.633, 7.66, 34.17], [2.143, 9.187, 34.128], [2.084, 10.702, 31.95], [4.336, 12.313, 27.497], [4.409, 1.625, 29.636], [6.5, 3.185, 29.728], [6.497, 4.677, 27.536], [4.34, 0.099, 31.942], [4.31, 1.666, 34.223], [6.495, 3.124, 34.092], [6.477, 4.685, 31.926], [4.342, 6.231, 27.502], [4.329, 7.726, 29.729], [6.493, 9.245, 29.704], [6.483, 10.764, 27.517], [4.353, 6.272, 31.965], [4.328, 7.674, 34.227], [6.498, 9.194, 34.141], [6.554, 10.657, 31.941]]}, "run_times": ["r²SCAN+rVV10 relaxation of a strained layer in VASP, 2 runs (32 atoms): 1,461 to 3,318 s each on 16 vCPUs (AMD EPYC, Intel Xeon).", "r²SCAN and HSE06 levels of a strained layer in VASP, 2 runs (32 atoms): 973 to 2,371 s each on 16 vCPUs (AMD EPYC).", "r²SCAN levels of a strained layer, without and with spin–orbit coupling, in VASP, 2 runs (32 atoms): 790 to 966 s each on 16 vCPUs (AMD EPYC).", "r²SCAN relaxation of the superlattice in VASP (128 atoms): 4,066 s on 60 vCPUs (AMD EPYC)."]}